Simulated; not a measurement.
{"formula": "Ca3Ti2O7", "space_group": "I4/mmm", "property": "large polarons", "method": {"name": "r²SCAN, by Fröhlich's model and Feynman's solution of it, from the band masses, the Born charges and the vibrations at Γ", "program": "dft", "known_error": "In our tests on six simple semiconductors and halides, the electrons' coupling lay within 20% of the value that follows from measurements in five (listed by Devreese, arXiv:cond-mat/0004497) and was half of it in CuCl (whose measured phonon we took from memory), and holes, edges of d or f bands and compounds of Pb, Bi or Po weren't tested."}, "notes": ["Masses are in electron masses, at the polar phonons' energy from each band edge, and α is the Fröhlich coupling. The model leaves out short-range forces, which can trap a carrier whatever its α.", "Here k is in the reciprocal vectors of the cell that is given.", "The remaining notes are on the crystal's structure and ground state.", "The gap in r²SCAN is typically 20 to 30% too narrow, by our tests."], "caution": "Some of these results are doubtful; see the notes after them.", "values": {"electron_frohlich_coupling": null, "electron_polaron_binding_meV": null, "electron_polaron_mass_m_e": null, "hole_frohlich_coupling": null, "hole_polaron_binding_meV": null, "hole_polaron_mass_m_e": null, "mean_longitudinal_polar_phonon_meV": null}, "structure": {"cell": {"a": 3.842, "c": 19.48}, "sites": [["Ca", "2a", 0, 0, 0], ["Ca", "4e", 0, 0, 0.1851], ["Ti", "4e", 0, 0, 0.3993], ["O", "2b", 0, 0, 0.5], ["O", "4e", 0, 0, 0.3003], ["O", "8g", 0, 0.5, 0.0987]], "relaxed_in": "r²SCAN", "starting_structure": "a guess, made by putting other elements into another crystal's structure, and relaxing or resizing it with learned potentials"}, "ground_state": {"method": "r²SCAN", "program": "dft", "energy_above_hull_meV_per_atom": 47, "magnetic_order": "none"}, "notes_on_the_results": {"notes": ["A vibration at Γ is imaginary, at 77i cm⁻¹, so the crystal would distort. That vibration's kinetic energy is 54% Ca and 45% O.", "ε∞ is 4.95. What follows is for the undistorted crystal, and leaves out any vibration that stays imaginary with the long wave's own field. By the others, 1/ε∞ − 1/ε₀, as a mean over directions, is 0.228, which is over 1/ε∞, as it can be only in an unstable crystal. The longitudinal polar modes that screen most lie between 7 and 102 meV. One mean stands for them only roughly. Of all this, only ε∞ counts as a value.", "Electrons, at Γ: the conductivity mass is 0.67, and α uses ⟨√m⟩² = 0.88. Summed over the polar modes, α is 4.52, and with a mean phonon of 44 meV the length √(ħ/2mω) is 9.9 Å. The polaron is bound by 212 meV, and its mass is 8.2. With the band's anisotropy, the coupling is taken to add to the polaron's mass as α = 6.80 would in a round band. By direction and band, the masses run from about 0.42 to 11 or more, so one mass stands for them only roughly. The polaron's mass is unsure, since at so strong a coupling it rises steeply with any error in α, and the carrier may trap itself. None of these numbers for the electrons counts as a value, since the crystal would distort.", "Holes, at the zone-boundary point k = (0.5, 0.5, 0): the conductivity mass is 1.4, and α uses ⟨√m⟩² = 1.5. Summed over the polar modes, α is 5.40, and with a mean phonon of 49 meV the length √(ħ/2mω) is 7.1 Å. The polaron is bound by 289 meV, and its mass is 16. With the band's anisotropy, the coupling is taken to add to the polaron's mass as α = 6.76 would in a round band. By direction and band, the masses run from about 0.84 to 4.4 or more, so one mass stands for them only roughly. The polaron's mass is unsure, since at so strong a coupling it rises steeply with any error in α, and the carrier may trap itself. None of these numbers for the holes counts as a value, since the crystal would distort.", "The remaining notes are on the crystal's structure and ground state.", "Another structure of this formula, one from the Materials Project in space group Cmc2_1, lies 36 meV per atom below the crystal."]}, "run_times": {"this_property": ["r²SCAN DFPT Γ-point phonons, permittivity and Born charges with their ground state (12 atoms, 100 k-points, further k-points of its own for the field's response): 23 s on 16 vCPUs (AMD EPYC).", "r²SCAN single point with band energies, 2 runs (12 atoms, 72 k-points): 9 s (bands at 49 k-points) and 11 s (bands at 42 k-points) on 4 vCPUs (AMD EPYC).", "Together these used 7.5 vCPU-minutes."]}}